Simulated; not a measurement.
{"formula": "PtN2", "space_group": "Pa-3", "property": "Seebeck coefficient against doping and temperature", "of": {"carriers": "holes"}, "method": {"name": "Boltzmann equation at a constant relaxation time, on r²SCAN's bands with spin–orbit coupling", "program": "The DFT code and BoltzTraP2 26.3.1"}, "notes": ["BoltzTraP2 interpolated the bands from 445 k-points that symmetry leaves distinct, and misses further points near the edges by about 2 meV.", "Each mass is that of one parabolic band with as many holes and the same conductivity or Seebeck coefficient.", "While one sign of carrier conducts, the coefficient depends on how the relaxation time changes with energy, and not on its length. The second set of values has scattering in proportion to the density of states, which in doped crystals missed measurements by more, nearly always falling short, and sometimes had the wrong sign.", "Doping only moves the Fermi level in the static crystal's bands, which is crude at 10²¹ per cm³. Phonon drag and polarons are left out, and whether the crystal can be so doped or so heated isn't calculated.", "The remaining notes are on the crystal's structure and ground state.", "The gap in r²SCAN is typically 20 to 30% too narrow, by our tests."], "caution": "Some of these results are doubtful; see the notes after them.", "structure": {"cell": {"a": 4.82}, "sites": [["Pt", "4a", 0, 0, 0], ["N", "8c", 0.4151, 0.4151, 0.4151]], "relaxed_in": "r²SCAN", "starting_structure": "a calculated one from the Open Quantum Materials Database"}, "values": {"net_doping_per_cm3": [1e+18, 1e+19, 1e+20, 1e+21], "seebeck_coefficient_microvolt_per_K": {"300 K": [528, 332, 156, 61], "600 K": [643, 445, 257, 112], "900 K": [713, 515, 321, 153]}, "seebeck_coefficient_with_scattering_by_density_of_states_microvolt_per_K": {"300 K": [468, 273, 100, 31], "600 K": [564, 366, 179, 58], "900 K": [627, 429, 238, 86]}, "conductivity_over_relaxation_time_1e18_per_ohm_m_s": {"300 K": [0.078, 0.77, 7.5, 68], "600 K": [0.072, 0.72, 7.1, 66], "900 K": [0.069, 0.68, 6.8, 64]}, "undoped_seebeck_coefficient_microvolt_per_K": {"900 K": 381}, "undoped_seebeck_coefficient_with_scattering_by_density_of_states_microvolt_per_K": {"900 K": 804}, "undoped_conductivity_over_relaxation_time_1e18_per_ohm_m_s": {"900 K": 0.0013}, "undoped_carriers_of_each_sign_per_cm3": {"900 K": 1.4e+16}, "fermi_level_below_the_valence_band_top_eV": {"300 K": [-0.09, -0.03, 0.05, 0.22], "600 K": [-0.25, -0.13, 0.0, 0.2], "900 K": [-0.43, -0.25, -0.07, 0.17]}, "conductivity_mass_in_electron_masses": {"300 K": [0.36, 0.36, 0.38, 0.41], "600 K": [0.39, 0.39, 0.4, 0.42], "900 K": [0.41, 0.41, 0.42, 0.44]}, "seebeck_mass_in_electron_masses": {"300 K": [1.3, 1.3, 1.4, 2.1], "600 K": [1.6, 1.6, 1.7, 2.1], "900 K": [1.8, 1.8, 1.9, 2.1]}, "highest_power_factor_over_relaxation_time_1e10_W_per_m_K2_s": {"300 K": 26, "600 K": 83, "900 K": 150}, "doping_at_that_power_factor_per_cm3": {"300 K": 8e+20, "600 K": 1e+21, "900 K": 1e+21}, "seebeck_coefficient_at_that_power_factor_microvolt_per_K": {"300 K": 68, "600 K": 112, "900 K": 153}, "with_a_coefficient_of_at_least_100_microvolt_per_K": {"highest_power_factor_over_relaxation_time_1e10_W_per_m_K2_s": {"300 K": 21}, "doping_at_that_power_factor_per_cm3": {"300 K": 3e+20}, "seebeck_coefficient_at_that_power_factor_microvolt_per_K": {"300 K": 101}}, "gap_of_these_bands_eV": 1.64}, "ground_state": {"method": "r²SCAN", "program": "dft", "energy_above_hull_meV_per_atom": 359, "magnetic_order": "none"}, "notes_on_the_results": {"notes": ["The bands have a gap of 1.64 eV, against a gap of 1.66 eV without spin–orbit coupling.", "Within 0.3 eV of their top, the valence bands have maxima at M (3 valleys, shared by 2 bands) and at M (3 valleys, shared by 2 bands, 0.13 eV lower). Valleys with a barrier of under 15 meV between them count as one.", "The undoped values hang on the gap, and the coefficient above all on the assumption that electrons and holes have the same relaxation time. At 900 K they hold only for a perfect crystal, since a real one's defects can outnumber so few carriers. At 900 K the coefficient can be tens of μV/K off, since the sums count no state over 18 kT from the Fermi level. At 300 and 600 K the gap is too wide for the sums to give them.", "The highest power factor is sought among the dopings of 10¹⁷ to 10²¹ per cm³ that give the coefficient the carriers' own sign, and leave the Fermi level within 0.5 eV of the gap. At 600 and 900 K it is still rising at one of those limits. At 300 K its coefficient is under 100 μV/K in size, so the carriers' own conduction of heat would leave a poor thermoelectric.", "The remaining notes are on the crystal's structure and ground state.", "Learned potentials relaxed some other structures of this formula and put them higher, and DFT didn't calculate them, so one may still be lower."], "on_the_method": {"known_error": "In our only tests with gaps over 1 eV in r²SCAN, on three oxides and TiCoSb, whose gaps reach 2.2 eV, it fell short of all 14 measured coefficients, typically by a third."}}, "run_times": {"this_property": ["r²SCAN+SOC single point with band energies, 2 runs (12 atoms, 5×5×5 k-mesh): 11 s (bands at 35 k-points) and 14 s (bands at 9 k-points) on 4 vCPUs (Intel Xeon).", "r²SCAN+SOC single point with band energies (12 atoms, 5×5×5 k-mesh, bands at 174 k-points): 20 s on 16 vCPUs (AMD EPYC).", "r²SCAN+SOC single point with band energies (12 atoms, 5×5×5 k-mesh, bands at 267 k-points): 3 s on one H100 GPU.", "BoltzTraP2, band interpolation and Boltzmann transport (12 atoms, 13 bands, 445 irreducible k-points): 22 s on 4 vCPUs (AMD EPYC).", "BoltzTraP2, band interpolation and search for valleys (12 atoms, 13 bands, 445 irreducible k-points): 21 s on 4 vCPUs (AMD EPYC).", "Together these used 9.9 vCPU-minutes and 3 s of an H100."]}}